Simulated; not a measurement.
{"formula": "CsRbAg2I4", "space_group": "I222", "property": "relaxed structure and formation energy", "method": {"name": "r²SCAN+rVV10", "program": "our DFT code"}, "notes": ["A learned potential took the relaxation's first steps, and DFT finished it. No distortion of lower symmetry was looked for, except any that an order of spins or orbitals brings, so the crystal may be unstable against one.", "The values with spin–orbit coupling rest on a further run, with no atom moved. All the others leave it out. In our tests on six compounds, our DFT code and VASP differed by 0.01 eV per atom on average in the coupling's effect on the formation energy.", "The hull is built from a list of measured and predicted phases of these elements, in the same method. Most of those were relaxed by a learned potential and then loosely by DFT, which in a few left the potential's cell as it was.", "In our tests the cohesive energies of 22 transition metals missed by 0.4 eV per atom on average, and a compound carries its elements' errors in proportion.", "The formation energy is relative to bcc Cs, bcc Rb, fcc Ag and solid I₂.", "Our list of phases has no other structure of this formula, so none was compared.", "r²SCAN+rVV10 puts Cu's and Ag's filled d levels too high, so such a compound's gap is typically 1 to 2 eV too narrow, and can close."], "values": {"formation_energy_eV_per_atom": -0.96, "energy_above_hull_meV_per_atom": 65, "cohesive_energy_eV_per_atom": 2.68, "band_gap_eV": 2.52, "gap_is_direct": false, "least_direct_gap_eV": 2.98, "density_g_per_cm3": 4.68, "volume_Å3_per_atom": 41.74, "magnetic_order": "none", "formation_energy_with_spin_orbit_eV_per_atom": -0.947, "band_gap_with_spin_orbit_eV": 2.44, "least_direct_gap_with_spin_orbit_eV": 2.8, "dimensions_of_bonding": 3, "is_polar": false, "nearest_neighbours_Å": {"Ag–I": 2.65, "Rb–I": 3.63, "Cs–I": 3.74}, "neighbours": {"Cs": "8 I (4 at 3.74 and 4 at 3.90 Å)", "Rb": "8 I (4 at 3.63 and 4 at 4.00 Å)", "Ag": "4 I (2 at 2.65 and 2 at 3.67 Å, the nearest two 159° apart) and 1 Ag at 2.98 Å [AgI₄, all to one side, with angles of 87, 88, 150 and 159°; 2 more I at 4.34 Å]", "I": "2 Ag at 2.65 and 3.67 Å, 2 Rb at 3.63 and 4.00 Å and 2 Cs at 3.74 and 3.90 Å"}, "lowest_mixture_of_other_formulas": [{"formula": "CsAg2I3", "space_group": "Pnma", "share_of_atoms": 0.5, "formation_energy_eV_per_atom": -0.788, "structure_is_from": "the Materials Project"}, {"formula": "Rb2AgI3", "space_group": "Pnma", "share_of_atoms": 0.375, "formation_energy_eV_per_atom": -1.249, "structure_is_from": "the Materials Project"}, {"formula": "Cs2AgI3", "space_group": "Pnma", "share_of_atoms": 0.125, "formation_energy_eV_per_atom": -1.296, "structure_is_from": "the Materials Project"}], "energy_above_that_mixture_meV_per_atom": 65}, "structure": {"cell": {"a": 8.647, "b": 8.768, "c": 8.808}, "sites": [["Cs", "2a", 0, 0, 0], ["Rb", "2c", 0, 0, 0.5], ["Ag", "4j", 0, 0.5, 0.1693], ["I", "8k", 0.2167, 0.2928, 0.7762]], "relaxed_in": "r²SCAN+rVV10", "before_relaxation": {"source": "a calculated one from the Alexandria database", "space_group": "I222", "cell": {"a": 8.795, "b": 9.049, "c": 9.49}, "sites": [["Cs", "2a", 0, 0, 0], ["Rb", "2c", 0, 0, 0.5], ["Ag", "4j", 0, 0.5, 0.1738], ["I", "8k", 0.2175, 0.299, 0.7895]]}}, "notes_on_the_results": {"notes": ["Through its 4 I, Ag shares corners with 4 Ag (Ag–I–Ag 175°). That count leaves out Cs and Rb.", "No moments survive from a start with parallel spins.", "The band gap is indirect, from the zone-boundary point k = (0, 0, 1) to Γ. The least direct gap lies at Γ. Here k is in the reciprocal axes of the conventional cell."], "on_the_method": {"known_error": "On compounds with a large volume per atom in our tests, it missed measured formation enthalpies by 0.06 eV per atom and volumes by 1.7% on average. Its competing phases and elements may have used any of our builds. Put on one zero, their energies agreed within 0.13 meV per atom in nine of ten, but about one magnetic run in fifty ended in another state."}}, "run_times": {"relaxation_and_ground_state": ["The learned potential PET-MAD, first guess at the structure, which DFT may not use (8 atoms): 9 s on 4 vCPUs (AMD EPYC).", "Our DFT code, r²SCAN+rVV10 single point, 2 runs (8 atoms, 3×3×3 k-mesh): 14 s (spin-polarised) and 18 s on 4 vCPUs (Intel Xeon).", "Our DFT code, r²SCAN+rVV10 relaxation (8 atoms, 3×3×3 k-mesh, 7 steps): 34 s on 4 vCPUs (Intel Xeon).", "Our DFT code, r²SCAN+rVV10 relaxation (8 atoms, 108 k-points, 2 steps): 13 s on 16 vCPUs (Intel Xeon).", "Our DFT code, r²SCAN+rVV10 single point with band energies, 2 runs (8 atoms, 3×3×3 k-mesh): 15 s (bands at 8 k-points) and 36 s (bands at 54 k-points) on 4 vCPUs (Intel Xeon).", "Our DFT code, r²SCAN+rVV10+SOC single point with band energies (8 atoms, 3×3×3 k-mesh, bands at 11 k-points): 21 s on 16 vCPUs (Intel Xeon).", "Together these used 17 vCPU-minutes."]}}